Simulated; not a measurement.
{"formula": "ScGaO3", "space_group": "P6_3/mmc", "property": "infrared spectrum", "method": {"name": "r²SCAN, from the harmonic vibrations at Γ and the Born charges", "program": "dft", "known_error": "In our tests of r²SCAN on 200 measured infrared and Raman lines of 41 crystals, half of the frequencies were within 1.6% and nine in ten within 7%, soft ones worst, but no intensity was compared with a measurement."}, "notes": ["By symmetry, the optical modes are A1g + E1g + 3E2g, seen in Raman spectra alone; 3A2u + 3E1u, seen in infrared spectra alone; and 3B1g + 2B2u + 2E2u, seen in neither.", "Only a few kinds of bond are examined in naming a mode's motion, so it may also stretch others.", "The lines are at their harmonic, transverse frequencies. Stability away from Γ wasn't calculated. Intensities are areas, averaged over directions and for a mole of the formula as it's written. A relative one has the largest as 100, and is null where symmetry forbids the line. Brackets give the direction of the field that is absorbed. Only the main shares of the kinetic energy are given.", "The remaining notes are on the crystal's structure and ground state.", "The gap in r²SCAN is typically 20 to 30% too narrow, by our tests."], "caution": "The crystal's structure or ground state is in some doubt; see the notes after the results.", "structure": {"cell": {"a": 3.286, "c": 11.755}, "sites": [["Sc", "2a", 0, 0, 0], ["Ga", "2c", "1/3", "2/3", 0.25], ["O", "2b", 0, 0, 0.25], ["O", "4f", "1/3", "2/3", 0.0841]], "relaxed_in": "r²SCAN", "starting_structure": "a calculated one from the Alexandria database"}, "values": {"infrared_active_lines": 6, "strongest_line_cm-1": 347, "its_intensity_km_per_mol": 2461, "total_intensity_km_per_mol": 4396, "highest_polar_longitudinal_frequency_cm-1": 720, "lines": [{"frequency_cm-1": 115, "symmetry": "E2g", "relative_intensity": null, "raman_active": true, "kinetic_energy": "Ga 84%, O 16%"}, {"frequency_cm-1": 122, "symmetry": "E2u", "relative_intensity": null, "raman_active": false, "kinetic_energy": "Sc 76%, O 24%"}, {"frequency_cm-1": 149, "symmetry": "A2u (∥ c)", "relative_intensity": 32, "raman_active": false, "kinetic_energy": "O 67%, Sc 32%"}, {"frequency_cm-1": 159, "symmetry": "E1u (⊥ c)", "relative_intensity": 2, "raman_active": false, "kinetic_energy": "Sc 50%, Ga 39%"}, {"frequency_cm-1": 180, "symmetry": "B1g", "relative_intensity": null, "raman_active": false, "kinetic_energy": "Ga 68%, O 32%"}, {"frequency_cm-1": 228, "symmetry": "B2u", "relative_intensity": null, "raman_active": false, "kinetic_energy": "Sc 81%, O 19%"}, {"frequency_cm-1": 343, "symmetry": "A2u (∥ c)", "relative_intensity": 9, "raman_active": false, "kinetic_energy": "Ga 56%, Sc 28%, O 15%", "motion": "stretches Ga–O"}, {"frequency_cm-1": 347, "symmetry": "E2u", "relative_intensity": null, "raman_active": false, "kinetic_energy": "O 76%, Sc 24%"}, {"frequency_cm-1": 347, "symmetry": "E1u (⊥ c)", "relative_intensity": 100, "raman_active": false, "kinetic_energy": "O 72%, Sc 23%"}, {"frequency_cm-1": 417, "symmetry": "E2g", "relative_intensity": null, "raman_active": true, "kinetic_energy": "O 97%"}, {"frequency_cm-1": 421, "symmetry": "E1g", "relative_intensity": null, "raman_active": true, "kinetic_energy": "O 100%"}, {"frequency_cm-1": 433, "symmetry": "B1g", "relative_intensity": null, "raman_active": false, "kinetic_energy": "O 79%, Ga 21%"}, {"frequency_cm-1": 566, "symmetry": "A2u (∥ c)", "relative_intensity": 16, "raman_active": false, "kinetic_energy": "O 88%", "motion": "stretches Ga–O"}, {"frequency_cm-1": 582, "symmetry": "E1u (⊥ c)", "relative_intensity": 21, "raman_active": false, "kinetic_energy": "O 87%", "motion": "stretches Ga–O"}, {"frequency_cm-1": 584, "symmetry": "E2g", "relative_intensity": null, "raman_active": true, "kinetic_energy": "O 87%", "motion": "stretches Ga–O"}, {"frequency_cm-1": 661, "symmetry": "A1g", "relative_intensity": null, "raman_active": true, "kinetic_energy": "O 100%", "motion": "stretches Ga–O"}, {"frequency_cm-1": 684, "symmetry": "B2u", "relative_intensity": null, "raman_active": false, "kinetic_energy": "O 81%, Sc 19%", "motion": "stretches Ga–O"}, {"frequency_cm-1": 692, "symmetry": "B1g", "relative_intensity": null, "raman_active": false, "kinetic_energy": "O 90%", "motion": "stretches Ga–O"}]}, "ground_state": {"method": "r²SCAN", "program": "dft", "energy_above_hull_meV_per_atom": 14, "magnetic_order": "none"}, "notes_on_the_results": {"notes": ["The Born charges, as means over directions and each element's atoms, are 3.85 for Sc, 3.14 for Ga and −2.33 for O.", "The remaining notes are on the crystal's structure and ground state.", "The crystal lies 14 meV per atom above another structure of this formula, one from the Materials Project in space group P6_3cm."]}, "run_times": {"this_property": ["r²SCAN DFPT Γ-point phonons, permittivity and Born charges with their ground state (10 atoms, 98 k-points, further k-points of its own for the field's response): 50 s on 4 vCPUs (AMD EPYC)."]}}